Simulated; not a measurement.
{"formula": "Sr10CoFe4Mo5O30", "space_group": "P1", "property": "band gap", "method": {"name": "HSE06, without phonons or spin–orbit coupling", "program": "dft", "known_error": "In our tests on 44 magnetic insulators of 3d metals, HSE06 missed the measured gap, mostly an edge of absorption, by 0.7 eV on average, and was usually too wide."}, "notes": ["Whether the gap is direct is left open, since the calculated cell is nearly 5 copies of a smaller one, whose bands it folds together.", "The remaining notes are on the crystal's structure and ground state.", "The crystal's structure is within 0.1 Å of space group P-1.", "r²SCAN+U can choose the wrong magnetic order, or give one to a crystal that really has none.", "With a U, an order of the d orbitals can distort a crystal far more than it really does."], "caution": "The crystal's structure or ground state is in some doubt; see the notes after the results.", "values": {"band_gap_eV": 0.91, "gap_type": null, "least_direct_gap_eV": null, "sizes_of_the_largest_moments_within_atomic_spheres_μB": {"Fe": 3.57, "Co": 2.63}}, "structure": {"cell": {"a": 7.979, "b": 9.661, "c": 9.689, "alpha": 80.16, "beta": 66.11, "gamma": 65.98}, "sites": [["Sr", "1a", 0, 0, 0], ["Sr", "1a", 0.0934, 0.6023, 0.2015], ["Sr", "1a", 0.1986, 0.1994, 0.397], ["Sr", "1a", 0.2961, 0.7987, 0.6029], ["Sr", "1a", 0.3965, 0.4008, 0.7959], ["Sr", "1a", 0.4912, 0.0024, 0.0014], ["Sr", "1a", 0.5978, 0.6002, 0.1965], ["Sr", "1a", 0.6947, 0.1991, 0.3998], ["Sr", "1a", 0.7964, 0.7992, 0.599], ["Sr", "1a", 0.8918, 0.4023, 0.7999], ["Co", "1a", 0.4455, 0.7008, 0.8991], ["Fe", "1a", 0.0454, 0.3005, 0.0994], ["Fe", "1a", 0.2462, 0.4996, 0.4993], ["Fe", "1a", 0.6448, 0.901, 0.3004], ["Fe", "1a", 0.8461, 0.0996, 0.6992], ["Mo", "1a", 0.1473, 0.8993, 0.2998], ["Mo", "1a", 0.345, 0.1003, 0.6998], ["Mo", "1a", 0.5452, 0.3016, 0.0983], ["Mo", "1a", 0.7463, 0.4999, 0.4988], ["Mo", "1a", 0.9445, 0.701, 0.9002], ["O", "1a", 0.0127, 0.9705, 0.5026], ["O", "1a", 0.0372, 0.4923, 0.9698], ["O", "1a", 0.0547, 0.1082, 0.2257], ["O", "1a", 0.0854, 0.6268, 0.6925], ["O", "1a", 0.1065, 0.079, 0.7114], ["O", "1a", 0.1794, 0.7193, 0.8895], ["O", "1a", 0.2125, 0.1689, 0.9037], ["O", "1a", 0.2373, 0.6965, 0.3676], ["O", "1a", 0.2554, 0.3035, 0.6315], ["O", "1a", 0.2823, 0.8311, 0.0925], ["O", "1a", 0.312, 0.28, 0.1109], ["O", "1a", 0.3789, 0.9242, 0.2868], ["O", "1a", 0.4081, 0.3707, 0.3081], ["O", "1a", 0.4349, 0.8957, 0.7695], ["O", "1a", 0.4545, 0.5056, 0.0306], ["O", "1a", 0.4778, 0.0327, 0.4959], ["O", "1a", 0.5121, 0.4811, 0.5087], ["O", "1a", 0.5849, 0.1187, 0.6896], ["O", "1a", 0.6079, 0.5732, 0.7035], ["O", "1a", 0.6362, 0.0951, 0.1726], ["O", "1a", 0.6543, 0.7097, 0.4276], ["O", "1a", 0.6786, 0.2302, 0.8961], ["O", "1a", 0.7146, 0.6765, 0.9071], ["O", "1a", 0.7777, 0.321, 0.0905], ["O", "1a", 0.8118, 0.7672, 0.1035], ["O", "1a", 0.8368, 0.2972, 0.5697], ["O", "1a", 0.855, 0.9014, 0.8279], ["O", "1a", 0.8794, 0.4348, 0.2943], ["O", "1a", 0.9124, 0.8827, 0.3075], ["O", "1a", 0.9779, 0.5226, 0.4911]], "relaxed_in": "r²SCAN+U (U = 2.3 eV on Co, 2.5 eV on Fe and 2.7 eV on Mo)", "starting_structure": "a calculated one from the Materials Project"}, "ground_state": {"method": "r²SCAN+U", "program": "dft", "energy_above_hull_meV_per_atom": 11, "band_gap_eV": 0.68, "magnetic_order": "ferrimagnetic"}, "notes_on_the_results": {"notes": ["The remaining notes are on the crystal's structure and ground state.", "The crystal's relaxation began in space group I4/m with 50 atoms in the primitive cell, and didn't keep that symmetry.", "By learned potentials' estimate, a mixture with Sr₂₀CoFe₉Mo₁₀O₆₀ (from the Materials Project, space group P-1), which is not calculated here, lies about 4 meV per atom below the lowest calculated mixture of competing phases. That is too little for an estimate to count, so the energy above the hull may be too low. The estimate rests on a structure that a learned potential relaxed, and DFT didn't.", "The lowest calculated mixture of competing phases rests on the fitted energy of Co, with which that metal's compounds are usually off by 0.1 eV for each of its atoms, and seldom by over 0.3. Alloys and other metal-rich compounds of Co are left out in r²SCAN+U, and one of them might lower the mixture."]}, "run_times": {"this_property": ["HSE06 single point with band energies, 2 runs (50 atoms, 12 k-points, bands at 8 k-points, spin-polarised): 2.8 to 5.6 min each on 32 vCPUs.", "PBEsol+U single point, 2 runs (50 atoms, 8 k-points, spin-polarised): 18 to 35 s each on 16 vCPUs (Intel Xeon).", "PBEsol+U search for the lowest filling of the orbitals (50 atoms, 8 k-points, spin-polarised, light settings): 13 min on 16 vCPUs (Intel Xeon).", "Together these used 8.3 vCPU-hours."]}}